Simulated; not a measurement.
{"formula": "C15H6F3NO6S", "space_group": "P-1", "property": "Bader charges", "method": {"name": "r²SCAN+rVV10, with Bader's analysis of the density", "program": "our DFT code", "known_error": "In our tests on over 100 crystals, our DFT code's and VASP's mean charges of an element differed by 0.01 e in the median, and by about 0.3 e at most, in perchlorates, where our DFT code's match a calculation with all the electrons."}, "notes": ["Sites are numbered by element in the order of the structure's list, and are given only where an element's atoms differ by 0.05 e or more.", "A Bader charge is not an oxidation state: in a salt it's usually smaller, and in an alloy it also counts how the atoms share the space.", "Our own script averages the atoms' charges, and gives any maximum of the density on a bond between two like atoms of a non-metal or metalloid to those atoms.", "The remaining notes are on the crystal's structure and ground state.", "In a crystal of molecules, the gap in r²SCAN+rVV10 was typically 35 to 45% narrower than by G₀W₀ in our tests."], "values": {"mean_charges_e": {"C": 0.42, "H": 0.21, "O": -1.25, "N": -1.28, "S": 3.32, "F": -0.66}, "charges_of_unlike_sites_e": {"C1": 0.04, "C2": 0.04, "C3": 0.04, "C4": 0.36, "C5": 0.03, "C6": 0.0, "C7": 0.66, "C8": 0.03, "C9": 0.11, "C10": 0.0, "C11": 0.48, "C12": 0.06, "C13": 1.92, "C14": 1.54, "C15": 0.92, "H1": 0.12, "H2": 0.1, "H3": 0.12, "H4": 0.09, "H5": 0.16, "H6": 0.65, "O1": -1.26, "O2": -1.34, "O3": -1.34, "O4": -1.19, "O5": -1.18, "O6": -1.22}, "mean_basin_volumes_Å3": {"C": 9.0, "H": 5.2, "O": 16.0, "N": 20.9, "S": 5.3, "F": 15.3}}, "structure": {"cell": {"a": 6.506, "b": 9.327, "c": 12.06, "alpha": 99.89, "beta": 105.43, "gamma": 93.33}, "sites": [["C", "2i", 0.0127, 0.2118, 0.4594], ["C", "2i", 0.0016, 0.8961, 0.6458], ["C", "2i", 0.0144, 0.0859, 0.8603], ["C", "2i", 0.0467, 0.4402, 0.6475], ["C", "2i", 0.1248, 0.6681, 0.3833], ["C", "2i", 0.1386, 0.7815, 0.4762], ["C", "2i", 0.155, 0.0243, 0.1907], ["C", "2i", 0.1606, 0.119, 0.2975], ["C", "2i", 0.1666, 0.0123, 0.698], ["C", "2i", 0.1693, 0.1038, 0.8042], ["C", "2i", 0.1854, 0.3227, 0.4981], ["C", "2i", 0.2065, 0.4369, 0.5921], ["C", "2i", 0.3171, 0.669, 0.9356], ["C", "2i", 0.338, 0.2323, 0.3454], ["C", "2i", 0.3338, 0.0519, 0.6505], ["H", "2i", 0.0205, 0.1569, 0.9422], ["H", "2i", 0.248, 0.6647, 0.338], ["H", "2i", 0.2738, 0.8641, 0.4985], ["H", "2i", 0.2982, 0.1917, 0.8416], ["H", "2i", 0.3365, 0.5244, 0.6162], ["H", "2i", 0.4107, 0.1216, 0.1853], ["O", "2i", 0.051, 0.5694, 0.7285], ["O", "2i", 0.0496, 0.4249, 0.8834], ["O", "2i", 0.1045, 0.3352, 0.1164], ["O", "2i", 0.3059, 0.0376, 0.1368], ["O", "2i", 0.344, 0.3292, 0.4436], ["O", "2i", 0.4877, 0.2495, 0.3031], ["N", "2i", 0.4735, 0.0965, 0.6186], ["S", "2i", 0.0478, 0.5693, 0.8598], ["F", "2i", 0.3281, 0.8007, 0.9086], ["F", "2i", 0.3463, 0.6828, 0.0505], ["F", "2i", 0.4663, 0.5941, 0.9044]], "relaxed_in": "r²SCAN+rVV10", "starting_structure": "a measured one from the Crystallography Open Database"}, "ground_state": {"method": "r²SCAN+rVV10", "program": "our DFT code", "energy_above_hull_meV_per_atom": 316, "magnetic_order": "none"}, "notes_on_the_results": {"notes": ["The basins leave out 3% of the cell, where the density is under 0.001 electrons per bohr³.", "The remaining notes are on the crystal's structure and ground state.", "Its volume ends 8% smaller than in the measured structure from which it began. The calculation leaves out thermal and zero-point expansion."]}, "run_times": {"this_property": ["Our DFT code, r²SCAN+rVV10 single point with Bader charges (64 atoms, 60 k-points): 78 s on 16 vCPUs (Intel Xeon)."]}}